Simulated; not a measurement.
{"formula": "KH", "space_group": "Fm-3m", "property": "point defect", "of": {"defect": "interstitial H"}, "method": {"name": "HSE06 supercell at one k-point, with the atoms held where r²SCAN left them after a search in PBEsol, and corrected for its size", "program": "VASP 6.6.1, with our DFT code for the band gap and the permittivities, and pydefect 0.10.1 for the correction", "known_error": "Hydrogen's levels were 0.09 eV from measured ones on average in eight semiconductors, though in wide gaps it came out deep where a shallow state is also seen."}, "notes": ["Charges from +1 to −1 were calculated, in a supercell of 54 atoms whose images lie 12.0 Å apart. There, at one mean-value k-point, away from Γ, VASP relaxed ten defect structures with PBEsol, and then, with r²SCAN, the best at each charge that the defect held. A relaxation stops, often at its first step in the second functional, once it is predicted to gain under 4 meV more in the first or 8 meV in the second, and that gain is counted. One that runs out of steps may have up to 50 meV left. The size correction (after Kumagai and Oba) uses a static permittivity of 7.1.", "Only the nearest neighbours are listed, so longer bonds may be left out.", "The remaining notes are on the crystal's structure and ground state.", "The gap in r²SCAN is typically 20 to 30% too narrow, by our tests."], "caution": "Some of these results are doubtful; see the notes after them.", "values": {"host_band_gap_eV": 4.5, "stable_charges": [1, -1], "transition_levels": [{"charges": "+1/-1", "above_valence_band_eV": 3.09, "below_conduction_band_eV": 1.41}]}, "structure": {"cell": {"a": 5.658}, "sites": [["K", "4a", 0, 0, 0], ["H", "4b", 0.5, 0.5, 0.5]], "relaxed_in": "r²SCAN", "starting_structure": "a measured one from the Crystallography Open Database"}, "ground_state": {"method": "r²SCAN", "program": "our DFT code", "energy_above_hull_meV_per_atom": 0, "magnetic_order": "none"}, "repeats": [{"of": "the study of a defect in HSE06", "report": ["Our DFT code repeated one HSE06 run for each charge that counts, on the structure that was picked from VASP's runs, with its own PAW files. Counting from the valence-band top, it has (+1/−1) at 3.08 eV (3.09 eV). VASP's values are in brackets. The gap, the step from the supercell's k-point to the true valence-band top and the permittivity weren't repeated. Our DFT code's orbitals weren't examined, so VASP's runs decide which states count."], "run_times": {"this_calculation": ["Our DFT code, HSE06 single point, 4 runs (1 k-point): from 29 s (54 atoms) to 69 s (55 atoms, spin-polarised) on 16 vCPUs (AMD EPYC), summing to 2.7 min.", "pydefect, finite-size charge corrections, 2 runs: 2 s each on 4 vCPUs (Intel Xeon).", "Our DFT code, r²SCAN single point with band energies (2 atoms, 7×7×7 k-mesh, bands at 26 k-points): 3 s on 4 vCPUs (Intel Xeon).", "Together these used 44 vCPU-minutes."]}}], "notes_on_the_results": {"notes": ["VASP then ran HSE06 on three of the defect's structures and on the perfect cell, with the atoms held. Those are the states that were stable in r²SCAN or might become so, and the hybrid hasn't tested any other charge. The valence-band top is the perfect cell's highest level, moved by r²SCAN's step from its k-point to the true top, and the gap of 4.5 eV is HSE06's by our DFT code.", "As the Fermi level rises through the gap, the defect's charge goes from +1 to −1. (+1/−1) lies 3.09 eV above the valence-band top and 1.41 eV below the conduction-band bottom. It takes more than one electron at once (negative U), and there the charge 0 lies 0.17 eV higher.", "Counting from the valence-band top, the study from r²SCAN's energies, in the same gap, has (+1/−1) at 3.03 eV.", "At a charge of −1, it has 4 K at 2.38 Å and 4 H at 2.83 to 2.86 Å. At a charge of +1, it has 1 H at 0.76 Å.", "HSE06 often makes so wide a gap too narrow, by a few tenths of an eV or, in the widest, by over 2 eV, so levels may lie further from one edge or both than is given, and one just inside the true gap may be missed.", "The remaining notes are on the crystal's structure and ground state.", "Learned potentials relaxed some other structures of this formula and put them higher, and DFT didn't calculate them, so one may still be lower."]}, "run_times": {"this_property": ["Our DFT code, r²SCAN single point, 2 runs (2 atoms): 2 s (9×9×9 k-mesh) and 4 s (6×6×6 k-mesh) on 4 vCPUs.", "Our DFT code, HSE06 single point with band energies (2 atoms, 5×5×5 k-mesh, bands at 1 k-point): 2 s on 16 vCPUs (Intel Xeon).", "Our DFT code, r²SCAN single point with band energies (2 atoms, 7×7×7 k-mesh, bands at 4 k-points): 6 s on 4 vCPUs (Intel Xeon).", "Our DFT code, r²SCAN DFPT Γ-point phonons, permittivity and Born charges with their ground state (2 atoms, 6×6×6 k-mesh, further k-points of its own for the field's response): 10 s on 4 vCPUs (Intel Xeon).", "pydefect, finite-size charge corrections, 12 runs: 1 to 3 s each on 4 vCPUs, summing to 23 s.", "Its runs, timed or not, include those on the perfect crystal, and the semilocal search for the defect's structures."]}}